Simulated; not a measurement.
{"material": "perovskite SrTiO₃ with 1 Ba for Sr in 4 formula units, as a (111) film at 0% biaxial strain", "wanted": "its permittivity, soft modes and gap, as a capacitor's dielectric", "series": ["perovskite SrTiO₃ with 1 Ba for Sr in 4 formula units, as a (hkl) film at 0% biaxial strain: the film's plane changes", "perovskite SrTiO₃ with n times 1 Ba for Sr, with its cations in a quasi-random order, as a (111) film at 0% biaxial strain: the share changes", "perovskite SrTiO₃ with 1 Ba for Sr in 4 formula units, as a (111) film under biaxial strain: the strain changes", "perovskite SrTiO₃ with n times 1 Ba for Sr, in the lowest arrangement found, as a (111) film at 0% biaxial strain: the share changes"], "method": "Plane-wave PAW DFT in VASP 6.6.1 (a patched build, r10), at 0 K and without spin, in a neutral periodic cell, Sr₃BaTi₄O₁₂. It has a cutoff of 600 eV, mostly the GW potentials, a correction for Pulay stress, and 16 k-points, moved a quarter of a step off Γ. The learned potential PET-MAD searched for distortions from 33 shaken starts, and PBEsol relaxed its lowest 2 minima and went on from the lowest. Each functional relaxed the atoms and the lattice itself, and went on downhill wherever a vibration at Γ was unstable, alone or with a strain, whose stiffness was taken from the learned potential. So only distortions with this cell's period were tried. The film is a bulk cell with no surfaces, which can stretch and shear out of its plane. Its strain is counted from the stress-free cell's lattice in the same functional, made cubic at its own volume, and is positive in tension. Force constants are by central differences: along all 57 directions in PBEsol, and along the soft and polar ones (11 in r²SCAN+rVV10 and 11 in the LDA) in the others, with PBEsol's between the rest. Optical permittivities and Born charges are by perturbation theory, which VASP doesn't have for meta-GGAs. So each permittivity that is labelled r²SCAN+rVV10 has that functional's structure and forces, but PBEsol's optical part and Born charges on that structure. For fields of 1 MV/cm, the atoms are relaxed at fixed strain under the field's forces on their zero-field Born charges, with the symmetry that the field leaves. Gaps are on a finer mesh through Γ. A hybrid's is for the r²SCAN+rVV10 structure, as PBEsol's gap there plus the hybrid's change from it on a coarse mesh. The dielectric-dependent hybrid is PBE0 with its share of exact exchange set to 1 over PBEsol's mean optical permittivity there.", "definitions": "Permittivities are relative and at fixed strain, for one domain with classical ions at 0 K, and have no part from moving walls, hopping defects or carriers. a, b and c are the conventional axes of the ideal perovskite structure, as this cell deforms them. Where it shears them, values along a, b and c are along the three perpendicular directions that lie nearest to them. A mean is a third of the trace. A numerical range is for every force constant being 0.1 eV/Å² stiffer or softer, and a permittivity is given as over a value where a direction that carries a dipole is too flat to resolve. The permittivity between two fields is the change in electric displacement over the change in field, each applied to the relaxed cell. An axis's soft mode is the lowest transverse vibration that gives at least a tenth of the ions' permittivity along it, or else the one that gives most. Where several give about a tenth, a slight change in the forces can change which that is. Even with no strain, a film's plane can split equal vibrations, and so their share. A negative frequency is an imaginary one. A polar distortion is one that allows a polarisation which the ions on their ideal sites wouldn't, and may be only a dopant's off-centring. Shifts are from the nearest ideal sites, less the anions' mean shift. Their polarisation has no part from the electrons, and includes that of the atoms that move around a dopant or vacancy, which isn't ferroelectricity. Space groups hold within 0.012 Å, and coordinations are Hoppe's effective ones. A cell's framework is the bonds of the cations on Ti's sites, up to 1.3 times each one's mean length. The cell counts as its phase while it keeps most of the ideal framework's bonds, gains few others, and keeps roughly its shape, so it may be tilted, distorted, or rebuilt around a dopant.", "known_errors": ["Against measurements, where the first method is judged by marks that were set beforehand. In these checks alone, a cell with any polar distortion counts as having a 1/ε of 0, since none of the measured crystals is ferroelectric.", "1/ε of titanates and KTaO₃ at room temperature, in r²SCAN+rVV10, PBEsol and the LDA: 5 values are off by a mean 46%, 61% and 32%, or with signs −43%, −61% and −12% (mark 20%). That misses. Scored again afterwards, with each polar cell's own permittivity: 5 values are off by a mean 36%, 42% and 32%, or with signs −33%, −41% and −12%.", "1/ε of rutile, titanates and BaZrO₃ under 50 K, in r²SCAN+rVV10, PBEsol and the LDA: 6 values are off by a mean 32%, 49% and 31%, or with signs −27%, −49% and −2.7% (mark 20%). That misses.", "1/ε between undoped oxides or their axes, in r²SCAN+rVV10, PBEsol and the LDA: 20 changes are off by 23%, 24% and 26% of their mean size (mark 50%); the sign is right in 20, 20 and 20 of 20 (mark 80%). That passes. Scored again afterwards, with each polar cell's own permittivity: 20 changes are off by 24%, 26% and 26% of their mean size; the sign is right in 20, 19 and 20 of 20.", "1/ε with doping or alloying, in rutile, perovskites and MgO, where Al in rutile has only a sign, in r²SCAN+rVV10, PBEsol and the LDA: 7 changes are off by 132%, 122% and 136% of their mean size (mark 50%); the sign is right in 8, 5 and 7 of 10 (mark 80%). That misses. Scored again afterwards, with each polar cell's own permittivity: 7 changes are off by 62%, 72% and 63% of their mean size; the sign is right in 8, 6 and 7 of 10.", "Whether a crystal, alloy or strained film is ferroelectric when cold, in r²SCAN+rVV10, PBEsol and the LDA: it's right in 17, 15 and 17 of 19 (mark 80%). That passes.", "Anatase's soft mode under strain, with no measurement on strained rutile, in r²SCAN+rVV10, PBEsol and the LDA: 3 changes are off by 113%, 121% and 62% of their mean size (mark 50%); the sign is right in 3, 3 and 3 of 3 (mark 100%). That misses.", "SrTiO₃'s permittivity between ±1 MV/cm at room temperature, from a fit that is probably extrapolated, and which of two directions in rutile a field lowers more, in r²SCAN+rVV10, PBEsol and the LDA: 1 value is off by 39%, 54% and 17%, or with signs 39%, 54% and 17% (mark 30%); the sign is right in 1, 1 and 1 of 1 (mark 100%). That misses.", "Undoped oxides' soft modes at room temperature, in r²SCAN+rVV10, PBEsol and the LDA: 11 values are off by a mean 17%, 27% and 15%, or with signs −14%, −27% and −9% (mark 15%). That misses.", "Lattice constants from rutile to RuO₂, IrO₂ and SnO₂, in r²SCAN+rVV10, PBEsol and the LDA: 6 changes are off by 10%, 17% and 16% of their mean size (mark 20%); the sign is right in 6, 6 and 6 of 6 (mark 100%). That passes.", "Undoped oxides' lattice constants at room temperature, in r²SCAN+rVV10, PBEsol and the LDA: 12 values are off by a mean 0.2%, 0.3% and 1.2%, or with signs −0.2%, −0.3% and −1.2% (mark 0.5%). That passes.", "Undoped oxides' optical permittivity, which for the first method is PBEsol's on its structure, in r²SCAN+rVV10, PBEsol and the LDA: 7 values are off by a mean 15%, 16% and 15%, or with signs 15%, 16% and 15% (mark 10%). That misses.", "Undoped oxides' gaps, mostly optical ones, in HSE06, the dielectric-dependent hybrid, r²SCAN+rVV10, PBEsol and the LDA: 18 values are off by a mean 8%, 6%, 29%, 42% and 40%, or with signs −2.6%, 3.0%, −29%, −42% and −40% (mark 10%); 11 changes are off by 38%, 20%, 38%, 48% and 43% of their mean size (mark 50%); the sign is right in 10, 11, 10, 9 and 10 of 11 (mark 80%). That passes.", "Undoped SrTiO₃ is slightly ferroelectric here in r²SCAN+rVV10 and PBEsol, but not in the LDA, so a change that undoes this can raise its permittivity. The real crystal isn't polar even when cold, because of its ions' quantum motion, which is left out here.", "A ferroelectric cell's permittivity is that of one frozen domain. So a dopant or strain that makes it more polar can lower it here, and yet raise it at room temperature, by bringing the Curie point nearer. No such permittivity has a check against measurements.", "A finer k-mesh moved a soft mode's force constant by up to 0.1 eV/Å² in rutile, anatase and SrTiO₃, which is about 3% of a permittivity of 100, and 30% of one of 1,000. Equivalent axes can differ by as much. Four cases were repeated whole on finer meshes, which moved their gaps by under 1%.", "In the first 63 repeats in Quantum ESPRESSO, with other potentials, PBEsol's 1/ε differed by a median 3%. Soft crystals differed more: KTaO₃'s permittivity was about 330 here and 2,500 there, and BaO's 109 and 75.", "A doped cell is one arrangement, and not an average over them. So the arrangement, and the cell's shape, can decide the sign of a change, and of a trend with the share.", "The learned potential slightly favours polar forms. Of the first 135 cells that were searched again from another seed, two ended lower, by 1 and 4 meV per formula unit. "], "doubts": ["Some of these results are doubtful; see the notes after them."], "static_permittivity_normal_to_the_film": {"r²SCAN+rVV10": 235, "PBEsol": 205, "LDA": 493}, "static_permittivity_along_a_b_c": {"r²SCAN+rVV10": [166, 166, 266], "PBEsol": [148, 148, 228], "LDA": [362, 362, 600]}, "mean_static_permittivity": {"r²SCAN+rVV10": 200, "PBEsol": 175, "LDA": 443}, "principal_static_permittivities": {"r²SCAN+rVV10": [102, 205, 292], "PBEsol": [90.9, 182, 251], "LDA": [245, 444, 640]}, "optical_permittivity_along_a_b_c": {"PBEsol on the r²SCAN+rVV10 structure": [6.14, 6.14, 6.22], "PBEsol": [6.09, 6.09, 6.17], "LDA": [6.31, 6.31, 6.36]}, "normal to the film": {"static_permittivity's_numerical_range": {"r²SCAN+rVV10": [214, 262], "PBEsol": [188, 226], "LDA": [405, 640]}, "permittivity_between_fields_of_±1_MV_per_cm": {"r²SCAN+rVV10": 348, "PBEsol": 373, "LDA": 304}, "polarisation_gained_in_each_field_uC_per_cm2": {"r²SCAN+rVV10": [20.52, 40.9], "PBEsol": [21.55, 44.31], "LDA": [19.44, 34.15]}, "energy_stored_in_each_field_J_per_cm3": {"r²SCAN+rVV10": [4.3, 4.29], "PBEsol": [4.38, 4.48], "LDA": [5.57, 5.57]}}, "soft_mode_along_a_b_c_per_cm": {"r²SCAN+rVV10": [98, 98, 89], "PBEsol": [96, 96, 88], "LDA": [71, 71, 61]}, "its_share_of_the_ions'_permittivity": {"r²SCAN+rVV10": [0.24, 0.24, 0.81], "PBEsol": [0.31, 0.31, 0.65], "LDA": [0.57, 0.57, 0.92]}, "the_cell's_lowest_and_highest_optical_vibration_per_cm": {"PBEsol": [36, 814]}, "gap_eV": {"r²SCAN+rVV10": 2.4, "PBEsol": 2.02, "LDA": 1.9, "HSE06": 3.51, "dielectric-dependent hybrid": 3.45}, "dielectric-dependent_hybrid's_share_of_exact_exchange": 0.162, "space_group": {"r²SCAN+rVV10": "Pm, with a polar distortion", "PBEsol": "Pm, with a polar distortion", "LDA": "Pm, with a polar distortion"}, "a_b_c_A": {"r²SCAN+rVV10": [3.927, 3.927, 3.919], "PBEsol": [3.921, 3.921, 3.912], "LDA": [3.881, 3.881, 3.877]}, "angles_deg": {"r²SCAN+rVV10": [90.0, 90.0, 89.9], "PBEsol": [90.0, 90.0, 89.9], "LDA": [90.0, 90.0, 90.0]}, "volume_per_formula_unit_A3": {"r²SCAN+rVV10": 60.42, "PBEsol": 60.13, "LDA": 58.38}, "mean_polar_shift_of_Ti_along_a_b_c_A": {"r²SCAN+rVV10": [0.062, 0.062, -0.046], "PBEsol": [0.069, 0.069, -0.052], "LDA": [0.039, 0.039, -0.027]}, "polarisation_of_the_ions'_shifts_by_formal_charges_uC_per_cm2": {"r²SCAN+rVV10": 14.3, "PBEsol": 16.4, "LDA": 9.5}, "mean_angle_at_the_anions_that_join_octahedra_deg": {"r²SCAN+rVV10": 175.3, "PBEsol": 174.7, "LDA": 176.7}, "as_a_film": {"normal_along_a_b_c": [0.58, 0.58, 0.58], "mean_stress_in_the_plane_GPa": {"r²SCAN+rVV10": 0.0, "PBEsol": 0.0, "LDA": 0.0}, "energy_over_the_stress-free_cell_meV_per_formula_unit": {"r²SCAN+rVV10": -0.1, "PBEsol": -0.2, "LDA": 0.0}}, "what_explains_them_in_r²SCAN+rVV10": {"by_element": {"Ba": {"mean_bond_A": 2.796, "shortest_bond_A": 2.739, "coordination": 12.0, "largest_shift_A": 0.05, "mean_PBEsol_born_charge_along_a_b_c_e": [2.76, 2.76, 2.73]}, "Sr": {"mean_bond_A": 2.763, "shortest_bond_A": 2.69, "coordination": 11.9, "largest_shift_A": 0.08, "mean_PBEsol_born_charge_along_a_b_c_e": [2.57, 2.57, 2.57]}, "Ti": {"mean_bond_A": 1.952, "shortest_bond_A": 1.896, "coordination": 5.8, "largest_shift_A": 0.11, "mean_PBEsol_born_charge_along_a_b_c_e": [6.87, 6.87, 7.0]}, "O": {"largest_shift_A": 0.04, "mean_PBEsol_born_charge_along_a_b_c_e": [-3.16, -3.16, -3.2]}}, "framework's_bonds": {"ideal": 24, "lost": 0, "new": 0}, "valence_edge": {"over_the_mean_potential_at_the_oxygen_cores_eV": 122.19, "elements'_shares": {"O": 0.99}}, "conduction_edge": {"over_the_mean_potential_at_the_oxygen_cores_eV": 124.59, "elements'_shares": {"Ti": 0.93, "O": 0.05}}}, "changes": {"from": "perovskite SrTiO₃ with 1 Ba for Sr in 4 formula units, stress-free", "1000 over the mean static permittivity": {"r²SCAN+rVV10": 1.2, "PBEsol": 1.2, "LDA": 1.5, "methods_agree_on_the_sign": "yes"}, "the gap, in eV": {"r²SCAN+rVV10": 0.02, "PBEsol": 0.01, "LDA": 0.02, "HSE06": 0.02, "dielectric-dependent hybrid": 0.02, "methods_agree_on_the_sign": "too close to tell"}}, "wholly_in_r²SCAN+rVV10": {"method": "The same structure and force constants, with r²SCAN+rVV10's own optical permittivity and Born charges, from finite fields on a k-mesh of their own. In tests in PBEsol, such meshes made the optical permittivity 2 to 3% too low.", "static_permittivity_along_a_b_c": [160, 160, 254], "optical_permittivity_along_a_b_c": [5.5, 5.5, 5.53]}, "r²SCAN+rVV10_structure": {"cell_A": [[3.929, 3.929, -0.01], [3.924, -3.924, 0.0], [-0.005, -0.005, -7.838]], "fractional_positions": {"Ba": "0.0032 0.0000 0.5013", "Sr": "0.0067 0.0000 0.0023; 0.5074 0.5000 0.5029; 0.5069 0.5000 0.0022", "Ti": "0.0103 0.5000 0.7565; 0.0109 0.5000 0.2512; 0.5098 0.0000 0.7565; 0.5103 0.0000 0.2514", "O": "0.9956 0.5000 0.4973; 0.9923 0.5000 0.9981; 0.2465 0.2526 0.7532; 0.4962 0.0000 0.4973; 0.2462 0.2523 0.2430; 0.4951 0.0000 0.9981; 0.2465 0.7474 0.7532; 0.2462 0.7477 0.2430; 0.7423 0.2516 0.7518; 0.7423 0.7484 0.7518; 0.7427 0.2511 0.2445; 0.7427 0.7489 0.2445"}}, "notes_on_the_results": {"doubts": ["In the LDA a vibration that carries a dipole is so soft that the static permittivity normal to the film is uncertain by more than 20%.", "The dopants have one of several orientations to the film, the same at every strain. In the stress-free cell, PBEsol's permittivity is 132 normal to this plane, and 132 to 272 over the planes that are equivalent without dopants or distortions.", "In r²SCAN+rVV10, PBEsol and the LDA a field of 1 MV/cm seems to switch the cell to another polarisation or form, which may even lie slightly lower, so the permittivity between the fields includes that jump, and may not be reversible.", "In r²SCAN+rVV10, PBEsol and the LDA the cell is polar, so its permittivity may be a frozen ferroelectric's, and far from that at room temperature.", "In the LDA a vibration is so flat that the space group, and the directions of any tilts or polarisation, aren't settled."]}, "run_times": ["a search with the learned potential PET-MAD, 2 runs (20 atoms): 78 to 101 s each on 16 vCPUs (AMD EPYC, Intel Xeon).", "PBEsol relaxation in VASP, 5 runs (20 atoms): 163 to 312 s each on 16 vCPUs (AMD EPYC).", "PBEsol forces on displaced atoms in VASP, 8 runs (20 atoms): 679 to 1,272 s each on 16 vCPUs (AMD EPYC, Intel Xeon).", "r²SCAN+rVV10 relaxation in VASP, 2 runs (20 atoms): 1,082 to 1,248 s each on 16 vCPUs (AMD EPYC, Intel Xeon).", "PBEsol permittivity and Born charges by perturbation theory in VASP, 3 runs (20 atoms): 842 to 1,253 s each on 16 vCPUs (AMD EPYC, Intel Xeon).", "r²SCAN+rVV10 forces on displaced atoms in VASP, 7 runs (20 atoms): 598 to 957 s each on 16 vCPUs (AMD EPYC, Intel Xeon).", "r²SCAN+rVV10 relaxation under constant forces in VASP, 5 runs (20 atoms): 762 to 1,454 s each on 16 vCPUs (AMD EPYC).", "r²SCAN+rVV10 levels on a fine mesh in VASP (20 atoms): 340 s on 16 vCPUs (AMD EPYC).", "PBEsol relaxation under constant forces in VASP, 2 runs (20 atoms): 323 to 643 s each on 16 vCPUs (AMD EPYC).", "PBEsol levels on a fine mesh in VASP, 3 runs (20 atoms): 202 to 221 s each on 16 vCPUs (AMD EPYC).", "LDA relaxation in VASP, 2 runs (20 atoms): 355 to 547 s each on 16 vCPUs (AMD EPYC).", "LDA forces on displaced atoms in VASP, 2 runs (20 atoms): 447 to 801 s each on 16 vCPUs (AMD EPYC, Intel Xeon).", "LDA permittivity and Born charges by perturbation theory in VASP (20 atoms): 911 s on 16 vCPUs (AMD EPYC).", "LDA relaxation under constant forces in VASP, 2 runs (20 atoms): 452 to 558 s each on 16 vCPUs (AMD EPYC).", "LDA levels on a fine mesh in VASP (20 atoms): 196 s on 16 vCPUs (AMD EPYC).", "HSE06 single point in VASP, 2 runs (20 atoms): 311 to 353 s each on 32 vCPUs (Intel Xeon).", "dielectric-dependent hybrid single point in VASP (20 atoms): 331 s on 32 vCPUs (AMD EPYC).", "r²SCAN+rVV10 permittivity and Born charges in finite fields in VASP (20 atoms): 1,597 s on 32 vCPUs (AMD EPYC)."]}